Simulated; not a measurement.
{"formula": "AuSnF6", "space_group": "P-1", "property": "relaxed structure and formation energy", "method": {"name": "r²SCAN+rVV10", "program": "dft", "known_error": "On layered crystals in our tests, it missed measured formation enthalpies by 0.08 eV per atom and volumes by 1.9% on average; but in 131 F-rich crystals, r²SCAN+rVV10, mostly without a U, made every volume smaller than the measured one, by 6% on average. Its competing phases and elements may have used one too. Put on one zero, their energies agreed within 0.13 meV per atom in nine of ten, but about one magnetic run in fifty ended in another state."}, "notes": ["The values with spin–orbit coupling rest on a further run, with no atom moved and the spins started along c. All the others leave it out.", "The hull is built from a list of measured and predicted phases of these elements, in the same method. Most of those were relaxed by a learned potential and then loosely by DFT, which in a few left the potential's cell as it was.", "In our tests the cohesive energies of 22 transition metals missed by 0.4 eV per atom on average, and a compound carries its elements' errors in proportion.", "A label such as F1 counts that element's sites, in the structure's order.", "The formation energy is relative to fcc Au, grey Sn and F₂ molecules.", "Our list of phases has no other structure of this formula, so none was compared.", "Its gap is called direct or indirect in the zone of the magnetic cell, which is twice as large as the crystal's primitive cell and folds its bands.", "Without a U, the gap in r²SCAN+rVV10 of a compound with moments on an open d shell can be several times too narrow.", "With spin–orbit coupling a gap in r²SCAN+rVV10 is usually too narrow, so it needn't be nearer the real one than the gap without.", "r²SCAN+rVV10 can choose the wrong magnetic order, or give one to a crystal that really has none."], "values": {"formation_energy_eV_per_atom": -2.033, "energy_above_hull_meV_per_atom": 29, "cohesive_energy_eV_per_atom": 3.61, "band_gap_eV": 1.53, "gap_is_direct": false, "least_direct_gap_eV": 1.59, "density_g_per_cm3": 6.25, "volume_Å3_per_atom": 14.27, "magnetic_order": "antiferromagnetic", "kind_of_order_is_decided_in_this_method": true, "net_moment_μB_per_formula_unit": 0.0, "formation_energy_with_spin_orbit_eV_per_atom": -2.03, "band_gap_with_spin_orbit_eV": 1.39, "dimensions_of_bonding": 2, "is_polar": false, "nearest_neighbours_Å": {"Sn–F": 1.92, "Au–F": 2.12}, "neighbours": {"Au": "6 F (2 at 2.12, 2 at 2.13 and 2 at 2.66 Å) [AuF₄ square]", "Sn": "6 F (2 at 1.92 and 4 at 2.01 Å) [SnF₆ octahedron]", "F1": "1 Sn at 2.01 Å and 1 Au at 2.12 Å (Sn–F–Au 142°)", "F2": "1 Sn at 2.01 Å and 1 Au at 2.13 Å (Sn–F–Au 125°)", "F3": "1 Sn at 1.92 Å and 1 Au at 2.66 Å (Sn–F–Au 131°)"}, "shortest_distances_of_other_pairs_Å": {"Au–Sn": 3.68}, "lowest_mixture_of_other_formulas": [{"formula": "SnF4", "space_group": "I4/mmm", "share_of_atoms": 0.625, "formation_energy_eV_per_atom": -2.673, "structure_is_from": "the Materials Project"}, {"formula": "Au3F8", "space_group": "P2_1/c", "share_of_atoms": 0.344, "formation_energy_eV_per_atom": -1.137, "structure_is_from": "the Materials Project"}, {"formula": "Au", "share_of_atoms": 0.031}], "energy_above_that_mixture_meV_per_atom": 29}, "structure": {"cell": {"a": 5.107, "b": 4.966, "c": 5.602, "alpha": 69.22, "beta": 86.57, "gamma": 60.28}, "sites": [["Au", "1a", 0, 0, 0], ["Sn", "1f", 0.5, 0, 0.5], ["F", "2i", 0.1342, 0.129, 0.2741], ["F", "2i", 0.2233, 0.2114, 0.7306], ["F", "2i", 0.4745, 0.4145, 0.285]], "relaxed_in": "r²SCAN+rVV10", "before_relaxation": {"source": "a calculated one from the Alexandria database", "space_group": "P-1", "cell": {"a": 5.275, "b": 5.422, "c": 5.753, "alpha": 65.81, "beta": 88.64, "gamma": 62.23}, "sites": [["Au", "1a", 0, 0, 0], ["Sn", "1f", 0.5, 0, 0.5], ["F", "2i", 0.1313, 0.1343, 0.2594], ["F", "2i", 0.243, 0.1661, 0.7334], ["F", "2i", 0.4571, 0.4096, 0.2909]]}}, "notes_on_the_results": {"notes": ["DFT reaches this structure both by itself and after a learned potential has taken the relaxation's first steps. No distortion of lower symmetry was looked for, except any that an order of spins or orbitals brings, so the crystal may be unstable against one.", "Through its 6 F, Au shares corners with 6 Sn. Through its 6 F, Sn shares corners with 6 Au.", "The strongest bonds, judged by their lengths, form layers, and the shortest contact between those is Au–F at 2.66 Å."]}, "run_times": {"relaxation_and_ground_state": ["The learned potential PET-MAD, first guess at the structure, which DFT may not use (8 atoms): 13 s on 4 vCPUs (AMD EPYC).", "r²SCAN+rVV10 single point, 7 runs (8 atoms, 80 k-points): from 7 s (light settings) to 16 s (spin-polarised) on 4 vCPUs (AMD EPYC), summing to 71 s.", "r²SCAN+rVV10 single point, 14 runs (spin-polarised, light settings): from 6 s (16 atoms, 40 k-points) to 9 s (16 atoms, 105 k-points) on 16 vCPUs (AMD EPYC), summing to 1.7 min.", "r²SCAN+rVV10 relaxation, 7 runs (spin-polarised): from 6 s (8 atoms, 48 k-points, 2 steps) to 36 s (16 atoms, 189 k-points, 6 steps) on 16 vCPUs (AMD EPYC), summing to 1.8 min.", "r²SCAN+rVV10 single point with band energies, 3 runs (16 atoms, spin-polarised): from 12 s (30 k-points, bands at 13 k-points) to 32 s (189 k-points, bands at 173 k-points) on 16 vCPUs (AMD EPYC), summing to 74 s.", "r²SCAN+rVV10+SOC single point with band energies, 2 runs (16 atoms, 30 k-points): 61 s (bands at 13 k-points) and 6.9 min (with a search for the band edges over many further k-points) on 16 vCPUs (AMD EPYC).", "Together these used 3.5 vCPU-hours."]}}